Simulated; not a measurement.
{"material": "amorphous Sc₀.₆Sn₀.₄O₁.₇ on GaN", "family": "amorphous insulators on GaN and silicon carbide", "design": {"channel": "GaN", "host": "Sc", "guest": "Sn", "share": 0.4, "nitrogen": 0}, "what": "band alignment of amorphous Sc₀.₆Sn₀.₄O₁.₇ on GaN(0001)", "method": "The line-up is the mean of 10 stacks in r²SCAN, and the insulator's edges are the median of 6 vibrating cells in dielectric-dependent PBE0. All were quenched with the learned potential PET-MAD. The channel's edges are HSE06's, with spin–orbit coupling. The code is our DFT code, but for the channel's lattice and spin–orbit shift and the permittivity, which are VASP's. The interfaces are abrupt, with no interlayer. A stack has a gap if r²SCAN gives it over 0.3 eV at its one k-point. The others are averaged in, and the barriers are unsound if they are the majority. The optical permittivity is from r²SCAN in VASP.", "check_against_measurements": {"summary": "Barriers for holes were compared with 18 photoemission values from three groups, mostly of simple oxides on GaN. A change of insulator within one group's values was 0.63 eV off, against 1.03 eV for predicting no change, but among the metal oxides alone it was hardly better than predicting no change. Barriers for electrons failed the same check (1.6 eV off, no better than no change), and oxynitrides, the interface's own dipole and the other properties are unchecked.", "properties": {"barrier for holes": {"bar": "missed, with an error in a change of 0.63 eV, where 0.5 was allowed and predicting no change gives 1.03", "least_change_taken_as_resolved": "0.65 eV"}}, "failed": {"barrier for electrons": "an error in a change of 1.63 eV, against a bar of 0.50 and 1.60 for predicting no change"}}, "known_limit": "Against 12 measured cases on GaN and SiC, ten of this method's conduction edges were within about 0.8 eV, as often high as low. MgO's was about 3 eV too low, and that of an oxide of Al and Ti 1.5 eV too high. So a change in the barrier for electrons between insulators was no better than predicting none.", "caveats": ["By our own rule, a cell is partly crystallised if its cations' strongest Bragg peak is over half a perfect crystal's. Glassy ones have 0.15 to 0.4 of it, and some lie between.", "The hybrid's gaps of these glasses can miss those of real films by about 2 eV either way. Silica's is 9.9 eV against a measured 8.9 (Afanas'ev and Stesmans, 2000), and MgO's barriers on GaN are 2.3 eV for holes and 0.1 for electrons, against a measured 1.2 and 2.8 (Supardan and colleagues, 2019)."], "percent_of_stacks_with_a_gap": 100.0, "channel_gap_ev": 3.154, "values": {"electron_barrier_ev": 0.343, "hole_barrier_ev": 1.148, "insulator_gap_ev": 4.645, "density_g_cm3": 4.615, "optical_permittivity": 3.82}, "standard_errors_of_sampling": {"electron_barrier_ev": 0.142, "hole_barrier_ev": 0.147, "insulator_gap_ev": 0.078, "density_g_cm3": 0.059, "optical_permittivity": 0.056}, "partly_crystallised_but_counted_with_the_rest": {"stacks": "0 of 10", "cells_of_the_glass": "0 of 6"}, "definitions": "The barrier for holes is the channel's valence edge less the insulator's, and that for electrons is the insulator's conduction edge less the channel's. By our own rule, the glass's valence edge passes over one filled level for every 20 anions, which in oxides usually puts it 0.2 to 0.7 eV under the highest, and with nitrogen can put it further. Its conduction edge passes over up to as many empty levels that are spread over fewer than ten atoms.", "run_times": ["r²SCAN and HSE06 on the channel's crystal in our DFT code (4 atoms): 11 s on 16 vCPUs (Intel Xeon).", "melt, quench and vibrations of the glass with PET-MAD, 6 runs (108 atoms): 2,103 to 2,204 s each on 4 vCPUs (AMD EPYC).", "r²SCAN relaxation of the glass in our DFT code, 6 runs (108 atoms): 97 to 537 s each on 16 vCPUs (AMD EPYC).", "levels of the glass in our DFT code, once with HSE06 and twice with dielectric-dependent PBE0, 6 runs (108 atoms): 332 to 601 s each on 16 vCPUs (AMD EPYC, Intel Xeon).", "melt and quench of the insulator on the channel with PET-MAD, 10 runs (285 atoms): 939 to 1,798 s each on 16 vCPUs (AMD EPYC, Intel Xeon).", "r²SCAN relaxation of the stack in our DFT code, 10 runs (375 atoms): 354 to 692 s each on 16 vCPUs (AMD EPYC, Intel Xeon)."]}